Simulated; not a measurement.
{"formula": "C4H7CdIN2OS2", "space_group": "P2_1/c", "property": "effective masses", "method": {"name": "r²SCAN+rVV10 without spin–orbit coupling or phonons, as the bare bands' conductivity masses, averaged over each edge's carriers at 300 K", "program": "The DFT code and BoltzTraP2 26.3.1"}, "notes": ["A carrier's mass is the harmonic mean over directions.", "The distance to the next band is the least at one k-point, among the states within 0.1 eV of the edge.", "Spin–orbit coupling on its heavy atoms can change the masses markedly.", "Values are capped at 50 mₑ. A heavier mass is only rough, and the interpolation's noise can make it far too light.", "Coordinates of k are in the reciprocal axes of the conventional cell.", "The remaining notes are on the crystal's structure and ground state.", "The gap in r²SCAN+rVV10 is typically 20 to 30% too narrow, by our tests.", "With spin–orbit coupling a gap in r²SCAN+rVV10 is usually too narrow, so it needn't be nearer the real one than the gap without."], "caution": "Some of these results are doubtful; see the notes after them.", "values": {"electron_mass_mₑ": 3.7, "electron_masses_by_direction_mₑ": {"at 12° from the normal to the bc plane": 1.9, "at 12° from c": 5.8, "along b": 9.9}, "electron_density_of_states_mass_mₑ": 5.9, "effective_density_of_conduction_states_at_300_K_per_cm3": 3.6e+20, "conduction_bottom_at": "zone-boundary point k = (0.5, 0, 0)", "distance_to_the_next_conduction_band_eV": 0.0, "hole_mass_mₑ": 1.2, "hole_masses_by_direction_mₑ": {"along a": 0.39, "along b": "over 50", "normal to the ab plane": "over 50"}, "hole_density_of_states_mass_mₑ": 3.9, "effective_density_of_valence_states_at_300_K_per_cm3": 1.9e+20, "valence_top_at": "Γ", "distance_to_the_next_valence_band_eV": 0.0}, "structure": {"cell": {"a": 4.149, "b": 19.892, "c": 12.145, "beta": 97.46}, "sites": [["Cd", "4e", 0.2418, 0.1217, 0.3648], ["C", "4e", 0.0649, 0.6132, 0.5849], ["C", "4e", 0.1967, 0.1994, 0.8202], ["C", "4e", 0.2183, 0.5466, 0.6178], ["C", "4e", 0.2222, 0.5446, 0.9203], ["O", "4e", 0.0873, 0.1372, 0.821], ["N", "4e", 0.2102, 0.0111, 0.3898], ["N", "4e", 0.3322, 0.2132, 0.7303], ["H", "4e", 0.0392, 0.5106, 0.6401], ["H", "4e", 0.1244, 0.1094, 0.9864], ["H", "4e", 0.3347, 0.1778, 0.6705], ["H", "4e", 0.241, 0.6508, 0.5656], ["H", "4e", 0.3257, 0.5264, 0.5473], ["H", "4e", 0.4299, 0.2409, 0.2189], ["H", "4e", 0.4097, 0.5516, 0.6878], ["S", "4e", 0.1672, 0.2463, 0.4262], ["S", "4e", 0.2372, 0.6231, 0.9617], ["I", "4e", 0.3327, 0.6227, 0.3062]], "relaxed_in": "r²SCAN+rVV10", "starting_structure": "a measured one from the Crystallography Open Database"}, "ground_state": {"method": "r²SCAN+rVV10", "program": "dft", "energy_above_hull_meV_per_atom": 207, "magnetic_order": "none"}, "notes_on_the_results": {"notes": ["The conduction band comes within 0.02 eV of its bottom at Γ too.", "Two bands meet at the conduction bottom, to within 5 meV.", "Holes, whose edge lies at Γ: 0.39 mₑ along a, 74 along b and 130 normal to the ab plane, with a harmonic mean of 1.17. Their density-of-states mass, with all bands and valleys, is 3.89 mₑ. At the edge's own wavevector, the next band lies 0.02 eV lower. Among the states within 0.1 eV of the edge, that vertical distance falls to zero.", "The remaining notes are on the crystal's structure and ground state.", "The crystal's relaxation moved far from the starting structure.", "Its volume ends 5% smaller than in the measured structure from which it began. The calculation leaves out thermal and zero-point expansion.", "The ground state's band edges weren't searched for again with spin–orbit coupling, so its gap with that may be too wide."], "on_the_method": {"known_error": "We have no test on bands as narrow as its electrons', whose masses depend strongly on the functional, and whose real carriers often hop as small polarons, while in our tests the holes' masses of nine semiconductors were 13% off HSE06's."}}, "run_times": {"this_property": ["r²SCAN+rVV10 single point with band energies, 7 runs (72 atoms, 10 k-points): from 8 s (bands at 2 k-points) to 3.0 min (bands at 320 k-points) on 16 vCPUs (AMD EPYC), summing to 11 min.", "BoltzTraP2, band interpolation and Boltzmann transport (72 atoms, 19 bands, 466 irreducible k-points): 13 s on 4 vCPUs (Intel Xeon).", "Together these used 3.1 vCPU-hours."]}}